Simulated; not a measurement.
{"formula": "CrRh5Pd2", "space_group": "I4/mmm", "property": "plasma frequency and Fermi velocity", "method": {"name": "r²SCAN", "program": "The DFT code and BoltzTraP2 26.3.1", "known_error": "In our tests on 28 metals, its plasma frequencies missed the measured ones by 13% in the median and were mostly too high, most of all in the magnets Fe and FeSn, at 1.7 and 2.6 times the measured."}, "notes": ["BoltzTraP2 interpolated the bands from 3159 irreducible k-points. The sums over the Fermi surface are at 300 K, without spin–orbit coupling. The plasma frequency is Drude's, unscreened. All electrons are taken to have one mean free path λ, which isn't calculated. Correlations that make electrons heavier are left out.", "These are the figures of the magnetic order that is given, and can change much with that order.", "The remaining notes are on the crystal's structure and ground state.", "r²SCAN puts the magnetic metals Cr, Fe and Co too low in energy beside many of their compounds, so one that has been made can seem unstable, most of all where that element is among its competing phases.", "r²SCAN can give a metal moments that are too large, or that the real one lacks, and can choose the wrong order."], "structure": {"cell": {"a": 3.804, "c": 15.379}, "sites": [["Cr", "2a", 0, 0, 0], ["Rh", "2b", 0, 0, 0.5], ["Rh", "8g", 0, 0.5, 0.1194], ["Pd", "4e", 0, 0, 0.251]], "relaxed_in": "r²SCAN", "starting_structure": "a calculated one from the Alexandria database"}, "values": {"plasma_frequency_eV": 6.16, "rms_fermi_velocity_1e5_m_per_s": 4.44, "resistivity_times_mean_free_path_1e-16_ohm_m2": 6.22, "lowest_plasma_frequency_eV": 5.38, "highest_plasma_frequency_eV": 6.51, "resistivity_times_mean_free_path_along_best_axis_1e-16_ohm_m2": 5.65, "resistivity_times_mean_free_path_along_worst_axis_1e-16_ohm_m2": 7.81, "spin_polarisation_of_current_percent": 28}, "ground_state": {"method": "r²SCAN", "program": "dft", "energy_above_hull_meV_per_atom": 28, "magnetic_order": "ferrimagnetic"}, "notes_on_the_results": {"notes": ["The plasma frequency is 6.51 eV in the ab plane and 5.38 along c, with a root mean square of 6.16.", "The resistivity times λ is 5.65 × 10⁻¹⁶ Ω m² in the ab plane and 7.81 along c, with a harmonic mean of 6.22.", "The mean plasma frequency is 4.91 eV for the majority spin and 3.71 eV for the minority spin, which add in squares. In these sums the two spins have 0.69 and 0.33 states per eV and atom, with root-mean-square velocities of 4.33 and 4.67 × 10⁵ m/s. With one relaxation time, the current's spin polarisation is 28%, in favour of the majority spin."]}, "run_times": {"this_property": ["r²SCAN single point with band energies, 17 runs (8 atoms, 800 k-points, spin-polarised): from 12 s (bands at 72 k-points) to 26 s (bands at 320 k-points) on 16 vCPUs (AMD EPYC), summing to 5.7 min.", "BoltzTraP2, band interpolation and Boltzmann transport, 5 runs (8 atoms): from 7 s (22 bands, 72 irreducible k-points) to 1.9 min (23 bands, 3,159 irreducible k-points) on 4 vCPUs (AMD EPYC), summing to 2.7 min.", "Together these used 1.7 vCPU-hours."]}}